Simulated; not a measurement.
{"step": "NH3* → NH2* + H*", "covered_by": "Me-amd*, 4 in the cell, or 2.5 a nm²", "abbreviations": {"Me-amd": "N,N'-dimethylacetamidinate, C4H9N2"}, "face": "Ir(111)", "about": "Part of a network of reactions for the thermal atomic layer deposition of Ir on itself. The slab was cut from the crystal at rev-vdW-DF2's lattice (a = 3.859 Å), and is 11.1 Å thick, with its lowest 67% of atoms held. In rev-vdW-DF2's tests of this slab with Cl, CO and an adatom, a finer k-mesh than the energies' moved an energy of adsorption by up to 0.02 eV (1.0%), a wider cell (where the site was the same) by 0.05 eV (2.3%), and more held layers by 0.06 eV (2.9%), where the percentages are of those energies' mean size.", "method": "Plane-wave PAW DFT in our DFT code. rev-vdW-DF2 made the structures and vibrations, from starts that learned potentials proposed, and r²SCAN+rVV10, optB88-vdW and RPBE are single points on those structures. optB88-vdW is close kin to rev-vdW-DF2, so their agreement shows little. RPBE has no dispersion, so it binds large fragments too weakly, to the slab and to each other. A star marks what is adsorbed. Energies are electronic, with no zero-point energy unless they say so. PET-MAD ran with D3 dispersion. The slab is Ir150, with its lowest 100 atoms held, in a cell of 1.61 nm² by 30 Å, with a dipole correction. Its k-mesh is 2×2 shifted for structures and 3×3 shifted for energies, which are extrapolated from a Gaussian smearing of 0.2 eV. Each energy had a search for lower electronic states. rev-vdW-DF2's also tested for a magnet, and the other methods have spin only where it found one. In a bond or a structure the slab's atoms are marked (s) and the layer's (l), and z is from the slab's highest atom under the layer alone. Atoms count as bonded within 1.22 times the sum of their covalent radii plus 0.1 Å, and hollows of different stacking aren't told apart. Wavenumbers are with the slab held still, so by the reduced mass the stretch of a bond to one of its atoms is too low, by up to about half where that atom is much the lighter. The layer is held still too, so the stretch of a heavy atom's bond to one of its light atoms can be several times too low. The layer's copies are spectators, and whatever the equation names is added to them. Every structure has that same count, which stay whole on the slab but are arranged anew, and its energy is taken against the layer alone, as its own search arranged it, which needn't be the lowest way. What is added can squeeze the spectators into the rest of a small cell, which can cost more than on a wide face at this coverage. Only a metal atom that is added, bare or in a complex, may bond to spectators, and not if one of its ligands is their like. Any other bond to one counts as another species, and so as another step. Whether such a layer would form, or last at a process's temperature, isn't tested here. Each reactant and product is at its lowest found, in a cell of its own with the whole layer.", "the_layer_alone_in_rev-vdW-DF2": {"copies_by_their_bonds": {"N to 1 Ir (×2)": 4}}, "search": "The learned potential PET-MAD began 18 scans and 40 guesses with the bonds half made, tried tops in 64 further arrangements of the spectators, and refined the lowest. DFT tried 3 of its lowest paths, and a lower one may exist. Moves between sites, of the spectators too, are taken to be faster than the step.", "known_errors": ["Against 15 barriers of small molecules on Ru, Rh, Ir and NiAl, derived from measurements (three are those of functionals that match molecular beams, one of them RPBE), the mean absolute error was 0.41 eV (46% of the mean size) in rev-vdW-DF2, 0.50 (55%) in r²SCAN+rVV10, 0.35 (39%) in optB88-vdW and 0.16 (18%) in RPBE. On average rev-vdW-DF2 put the 7 from the gas 0.56 eV (77%) too low, the 5 splittings on the surface 0.29 eV (31%) too low and the 3 recombinations 0.28 eV (22%) too high. In rev-vdW-DF2, 29 differences between them of over 0.2 eV (0.87 on average) were 58% off, and 86% had the right sign. So rev-vdW-DF2 missed our pass mark (0.2 eV and 25%, with differences under 50% off and 85% right in sign). RPBE met it. Trends between faces are barely tested. No measured case had a halogen, a precursor or a large ligand, or was on Mo or a silicide.", "That check is of clean faces. Among spectators only two values were checked, water's binding among O on Ru and CO's barrier to burning among O on Rh (with 0.44 of a layer, against the measured 0.5), and the mean absolute error was 0.18 eV (20% of the mean size) in rev-vdW-DF2, 0.33 (37%) in r²SCAN+rVV10, 0.18 (21%) in optB88-vdW and 0.27 (30%) in RPBE. These are too few for a pass.", "A lower arrangement may exist. A fragment that is no step's reactant has seldom had such a start.", "Of 161 random states and tops on covered faces, a search twice as long from another seed found one lower by over 0.1 eV for 29 (18%), by 1.12 eV at most, and only a higher one for 25. It found one for 1 of the 2 that had none.", "In 14 random cases with no spin in the narrower cells, VASP's r²SCAN+rVV10 gave the saddles' heights over their two ends within 0.008 eV of this program's on average (1.0% of their mean size), and 0.04 eV at worst."], "outcome": "The top is a saddle that was converged on DFT's forces, with a negative curvature along its mode. DFT relaxations from its two sides gave the structures before and after it. Those could stop at 0.05 eV/Å, so either may be a shelf and no true minimum.", "top_above_the_reactants_eV": {"covered": {"rev-vdW-DF2": 1.07, "r²SCAN+rVV10": 1.14, "optB88-vdW": 1.09, "RPBE": 1.11, "range": "0.07 eV, 6% of their mean size (0.07 eV without RPBE)"}, "clean": {"rev-vdW-DF2": 1.32, "r²SCAN+rVV10": 1.41, "optB88-vdW": 1.33, "RPBE": 1.38}}, "top_above_the_free_molecule_eV": {"covered": {"rev-vdW-DF2": 0.25, "r²SCAN+rVV10": 0.19, "optB88-vdW": 0.26, "RPBE": 0.91, "range": "0.72 eV, 179% of their mean size (0.07 eV without RPBE)", "signs": "agree"}, "clean": {"rev-vdW-DF2": 0.01, "r²SCAN+rVV10": -0.07, "optB88-vdW": 0.05, "RPBE": 0.64}}, "top_above_the_products_eV": {"covered": {"rev-vdW-DF2": 0.91, "r²SCAN+rVV10": 1.03, "optB88-vdW": 0.89, "RPBE": 0.91, "range": "0.14 eV, 15% of their mean size (0.14 eV without RPBE)"}, "clean": {"rev-vdW-DF2": 1.02, "r²SCAN+rVV10": 1.16, "optB88-vdW": 1.0, "RPBE": 0.94}}, "reaction_energy_eV": {"covered": {"rev-vdW-DF2": 0.17, "r²SCAN+rVV10": 0.11, "optB88-vdW": 0.2, "RPBE": 0.21, "range": "0.10 eV, 58% of their mean size (0.09 eV without RPBE)", "signs": "agree"}, "clean": {"rev-vdW-DF2": 0.3, "r²SCAN+rVV10": 0.25, "optB88-vdW": 0.33, "RPBE": 0.44}}, "rise_of_the_top_from_the_clean_face_eV": {"rev-vdW-DF2": 0.24, "r²SCAN+rVV10": 0.25, "optB88-vdW": 0.21, "RPBE": 0.26, "range": "0.05 eV, 21% of their mean size (0.04 eV without RPBE)", "signs": "agree"}, "rates": {"about": "By transition-state theory, at kT/h over the highest in free energy of the top and the two sides, with no tunnelling, diffusion or count of equivalent paths. Where two fragments meet, a constant is per site, and is to be multiplied by both coverages. The adsorbate's atoms vibrate harmonically on a rigid slab, with imaginary modes and those under 50 cm⁻¹ raised to that, which understates the entropy of what is loosely bound. They leave out the layer's own vibrations and the entropy of its arrangements.", "°C": [200, 300, 400], "forward": {"rev-vdW-DF2_zero_point_change_to_the_top_eV": -0.24, "rev-vdW-DF2_prefactor_over_the_top_at_300_°C_per_s": "6.4e+12", "log10_rate_constant_per_s": {"rev-vdW-DF2": [3.8, 5.5, 6.6], "r²SCAN+rVV10": [3.1, 4.9, 6.1], "optB88-vdW": [3.7, 5.3, 6.5], "RPBE": [3.4, 5.1, 6.3], "range": [0.7, 0.6, 0.5], "range_without_RPBE": [0.7, 0.6, 0.5]}}, "backward": {"rev-vdW-DF2_zero_point_change_to_the_top_eV": -0.1, "rev-vdW-DF2_prefactor_over_the_top_at_300_°C_per_s": "1.6e+13", "log10_rate_constant_per_s": {"rev-vdW-DF2": [4.5, 6.1, 7.2], "r²SCAN+rVV10": [3.2, 5.0, 6.3], "optB88-vdW": [4.7, 6.3, 7.4], "RPBE": [4.5, 6.1, 7.2], "range": [1.5, 1.3, 1.1], "range_without_RPBE": [1.5, 1.3, 1.1]}}, "from_the_gas": {"about": "Of an ideal gas that is trapped at every collision, and then either leaves or takes this step, on 15 sites a nm². It assumes a free way to where the path begins, which may be a ready hole in the layer, so the real chance may be orders of magnitude lower.", "collisions_per_site_and_s_at_10_Pa": [20000.0, 18000.0, 16000.0], "log10_chance_per_collision_if_the_way_in_is_free": {"rev-vdW-DF2": [-4.8, -4.4, -4.2], "r²SCAN+rVV10": [-4.0, -3.8, -3.6], "optB88-vdW": [-4.9, -4.5, -4.2], "RPBE": [-11.7, -10.2, -9.0], "range": [7.7, 6.4, 5.4], "range_without_RPBE": [0.9, 0.7, 0.6]}}}, "in_rev-vdW-DF2": {"apart": {"NH3*": "N to 1 Ir", "H*": "H to 1 Ir", "NH2*": "N to 2 Ir"}, "along_the_path": {"before": {"eV_against_the_top_on_the_structures_mesh": -1.05, "parting_N1–H3_Å": 1.02, "bonded": "N to 1 Ir"}, "top": {"eV_against_the_top_on_the_structures_mesh": 0.0, "parting_N1–H3_Å": 1.61, "bonded": "N to 1 Ir; H to 1 Ir"}, "after": {"eV_against_the_top_on_the_structures_mesh": -0.48, "parting_N1–H3_Å": 2.8, "bonded": "N to 1 Ir; H to 1 Ir"}}, "at_the_top": {"bonds_to_the_slab_Å": {"N1–Ir(s)": [2.07], "H3–Ir(s)": [1.7]}, "own_bonds_Å": {"N1–H2": 1.02, "N1–H4": 1.02}, "bader_charge_e": -0.16, "bader_charges_e": {"N1": -0.97, "H2": 0.35, "H3": 0.12, "H4": 0.34}, "work_function_eV": {"the_layer_alone": 3.1, "with_it": 3.01}, "wavenumbers_cm-1": "806i 171 272 312 442 609 713 799 1289 1423 3314 3444", "to_the_nearest_spectators_Å": ["H2–N(l) 2.34", "H3–H(l) 2.41", "H3–H(l) 3.65"], "structure_Å": "N1 0.00 0.00 1.97; H2 -0.50 0.72 2.50; H3 -0.79 -1.31 1.46; H4 0.90 -0.21 2.41; Ir(s) 0.14 0.43 -0.04; Ir(s) -1.23 -1.92 -0.07; N(l) -1.03 2.96 2.06; H(l) -2.44 -1.29 3.22; H(l) -1.72 -4.76 2.22"}}, "notes": ["Some of the clean face's values are from a cell of another width."], "doubts": ["The barrier to getting through the layer from the gas has no estimate here, and may be what limits this step."], "run_times": ["a search for a fragment's layers with the learned potential PET-MAD (270 atoms): 10,262 s on 16 vCPUs (AMD EPYC).", "anneals by molecular dynamics, and relaxations with a learned potential, and not DFT (210 atoms): 48 s on one shared H100.", "relaxations with a learned potential, and not DFT (210 atoms): 1 s on one shared H100.", "rev-vdW-DF2 relaxation of a slab in our DFT code, 4 runs (210 atoms): 426 to 557 s each on 16 vCPUs (AMD EPYC).", "rev-vdW-DF2 single point on a slab in our DFT code, with a search for lower electronic states, 2 runs (210 to 214 atoms): 1,064 to 1,086 s each on 32 vCPUs (AMD EPYC, Intel Xeon).", "a search for a fragment's poses with the learned potential PET-MAD (154 atoms): 183 s on 16 vCPUs (AMD EPYC).", "a search for a step's saddles with the learned potential PET-MAD, 2 runs (154 to 214 atoms): 2,668 to 3,449 s each on 16 vCPUs (Intel Xeon).", "a search for a fragment's poses among spectators with the learned potential PET-MAD (214 atoms): 1,472 s on 16 vCPUs (Intel Xeon).", "rev-vdW-DF2 search for a saddle and its ends in our DFT code, with the learned potential PET-MAD choosing the steps (214 atoms): 3,219 s on 16 vCPUs (AMD EPYC).", "r²SCAN+rVV10 single point on a slab in our DFT code, with a search for lower electronic states, 2 runs (210 to 214 atoms): 413 to 612 s each on 32 vCPUs (AMD EPYC, Intel Xeon).", "optB88-vdW single point on a slab in our DFT code, with a search for lower electronic states, 2 runs (210 to 214 atoms): 125 to 194 s each on 32 vCPUs (AMD EPYC, Intel Xeon).", "RPBE single point on a slab in our DFT code, with a search for lower electronic states, 2 runs (210 to 214 atoms): 133 to 217 s each on 32 vCPUs (AMD EPYC, Intel Xeon).", "rev-vdW-DF2 single point on a slab in our DFT code, with a search for lower electronic states (210 atoms): 254 s on 16 vCPUs (Intel Xeon).", "rev-vdW-DF2 force constants of an adsorbate by finite differences in our DFT code (214 atoms): 1,305 s on 16 vCPUs (AMD EPYC)."]}